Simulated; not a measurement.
{"formula": "Sc4RhIr", "space_group": "C2/c", "property": "Bader charges", "method": {"name": "r²SCAN, with Bader's analysis of the density", "program": "our DFT code", "known_error": "In our tests on over 100 crystals, our DFT code's and VASP's mean charges of an element differed by 0.01 e in the median, and by about 0.3 e at most, in perchlorates, where our DFT code's match a calculation with all the electrons."}, "notes": ["A Bader charge is not an oxidation state: in a salt it's usually smaller, and in an alloy it also counts how the atoms share the space.", "Our own script averages the atoms' charges, and gives any maximum of the density on a bond between two like atoms of a non-metal or metalloid to those atoms.", "Electrons between the atoms, as in an electride, count as an atom's unless the density has a maximum there.", "The values leave out spin–orbit coupling."], "caution": "The crystal's structure or ground state is in some doubt; see the notes after the results.", "values": {"mean_charges_e": {"Sc": 1.39, "Rh": -2.27, "Ir": -3.27}, "mean_basin_volumes_Å3": {"Sc": 13.6, "Rh": 29.0, "Ir": 39.6}}, "structure": {"cell": {"a": 8.385, "b": 12.187, "c": 5.823, "beta": 124.13}, "sites": [["Sc", "8f", 0.1331, 0.1811, 0.101], ["Sc", "8f", 0.1924, 0.4387, 0.2702], ["Rh", "4e", 0, 0.9999, 0.25], ["Ir", "4e", 0, 0.6368, 0.25]], "relaxed_in": "r²SCAN", "starting_structure": "a calculated one from the Alexandria database"}, "ground_state": {"method": "r²SCAN", "program": "our DFT code", "energy_above_hull_meV_per_atom": 78, "magnetic_order": "ferromagnetic", "kind_of_order_is_decided_in_this_method": false}, "notes_on_the_results": {"notes": ["The remaining notes are on the crystal's structure and ground state.", "The magnetic order is undecided, since the lowest states are too close to rank with confidence. DFT often gives a metal weak moments that the real one lacks, so this one's may not be real."]}, "run_times": {"this_property": ["Our DFT code, r²SCAN single point with Bader charges (12 atoms, 360 k-points, spin-polarised): 39 s on 16 vCPUs (AMD EPYC)."]}}